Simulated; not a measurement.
{"material": "amorphous Dy₂Mg₂O₅ on GaN", "family": "amorphous insulators on GaN and silicon carbide", "design": {"channel": "GaN", "host": "Dy", "guest": "Mg", "share": 0.5, "nitrogen": 0}, "what": "one periodic stack of amorphous Dy₂Mg₂O₅ and GaN(0001), with two interfaces", "formula": "Dy26Ga120Mg26H18N120O74", "method": "Quenched from the melt with the learned potential PET-MAD, and partly relaxed in r²SCAN (our DFT code) with the channel's inner planes held. The barriers use this stack's line-up, HSE06 edges for the channel, and dielectric-dependent PBE0 edges for the vibrating glass. The channel is two mirrored halves, whose backs are capped with hydrogen and face each other across a gap.", "check_against_measurements": {"summary": "Barriers for holes were compared with 18 photoemission values from three groups, mostly of simple oxides on GaN. A change of insulator within one group's values was 0.63 eV off, against 1.03 eV for predicting no change, but among the metal oxides alone it was hardly better than predicting no change. Barriers for electrons failed the same check (1.6 eV off, no better than no change), and oxynitrides, the interface's own dipole and the other properties are unchecked.", "properties": {"barrier for holes": {"bar": "missed, with an error in a change of 0.63 eV, where 0.5 was allowed and predicting no change gives 1.03", "least_change_taken_as_resolved": "0.65 eV"}}, "failed": {"barrier for electrons": "an error in a change of 1.63 eV, against a bar of 0.50 and 1.60 for predicting no change"}}, "known_limit": "Against 12 measured cases on GaN and SiC, ten of this method's conduction edges were within about 0.8 eV, as often high as low. MgO's was about 3 eV too low, and that of an oxide of Al and Ti 1.5 eV too high. So a change in the barrier for electrons between insulators was no better than predicting none. Where our DFT code holds a lanthanide's 4f shell in the core, it uses pslibrary's PAW files with an added f projector. That projector was set by agreement with VASP, so a repeat in VASP isn't wholly independent.", "caveats": ["The learned potential treated Dy as Y. DFT has Dy with its 4f shell in the core, so the edges leave out any 4f levels.", "By our own rule, a cell is partly crystallised if its cations' strongest Bragg peak is over half a perfect crystal's. Glassy ones have 0.15 to 0.4 of it, and some lie between.", "The hybrid's gaps of these glasses can miss those of real films by about 2 eV either way. Silica's is 9.9 eV against a measured 8.9 (Afanas'ev and Stesmans, 2000), and MgO's barriers on GaN are 2.3 eV for holes and 0.1 for electrons, against a measured 1.2 and 2.8 (Supardan and colleagues, 2019)."], "against_photoemission": "This very pair wasn't compared. In the check's MgO on GaN, the insulator's conduction edge over the channel's valence edge is 2.91 eV below one group's measured value, and the barrier for holes is 1.12 eV above one group's measured value. This design may miss by another amount.", "quench_ps": 13.8, "partly_crystallised": false, "strongest_bragg_peak_of_the_cations": 0.393, "barriers_ev": {"electrons": 0.979, "holes": 1.453}, "r2scan_gap_at_one_k_point_ev": 2.349, "largest_force_left_ev_angstrom": 0.089, "structure_from_learned_potential": {"lattice_angstrom": [[9.567, 5.524, 0.0], [-9.567, 5.524, 0.0], [0.0, 0.0, 46.94]], "sites_fractional": [["Ga", 0.0003, 0.4967, 0.5895], ["Ga", 0.1663, 0.8355, 0.5984], ["Ga", 0.9974, 0.9941, 0.5975], ["Ga", 0.1668, 0.3259, 0.5997], ["Ga", 0.3277, 0.6553, 0.5986], ["Ga", 0.3356, 0.1634, 0.5991], ["Ga", 0.4965, 0.4928, 0.5996], ["Ga", 0.6659, 0.8287, 0.5957], ["Ga", 0.4962, 0.9959, 0.5969], ["Ga", 0.6659, 0.3295, 0.5988], ["Ga", 0.8338, 0.6638, 0.5976], ["Ga", 0.8337, 0.1591, 0.5983], ["N", 0.1668, 0.6662, 0.5843], ["N", 0.333, 0.9983, 0.5834], ["N", 0.167, 0.1615, 0.5845], ["N", 0.3308, 0.4924, 0.5844], ["N", 0.4945, 0.8262, 0.5845], ["N", 0.5011, 0.3302, 0.5845], ["N", 0.6641, 0.6589, 0.5842], ["N", 0.8325, 0.9955, 0.5829], ["N", 0.6672, 0.1633, 0.5846], ["N", 0.8321, 0.4955, 0.5837], ["N", 0.9979, 0.8283, 0.5834], ["N", 0.0009, 0.329, 0.5846], ["Ga", 0.1692, 0.6694, 0.5418], ["Ga", 0.3334, 0.0007, 0.5424], ["Ga", 0.1672, 0.1659, 0.543], ["Ga", 0.3334, 0.4987, 0.543], ["Ga", 0.4992, 0.8325, 0.5426], ["Ga", 0.4996, 0.3329, 0.543], ["Ga", 0.6657, 0.6649, 0.5426], ["Ga", 0.8336, 0.9994, 0.542], ["Ga", 0.6667, 0.1664, 0.5429], ["Ga", 0.831, 0.4995, 0.5416], ["Ga", 0.9999, 0.8331, 0.5424], ["Ga", 0.0005, 0.3303, 0.5419], ["N", 0.0, 0.5, 0.5288], ["N", 0.1667, 0.8333, 0.5288], ["N", 0.0, 0.0, 0.5288], ["N", 0.1667, 0.3333, 0.5288], ["N", 0.3333, 0.6667, 0.5288], ["N", 0.3333, 0.1667, 0.5288], ["N", 0.5, 0.5, 0.5288], ["N", 0.6667, 0.8333, 0.5288], ["N", 0.5, 0.0, 0.5288], ["N", 0.6667, 0.3333, 0.5288], ["N", 0.8333, 0.6667, 0.5288], ["N", 0.8333, 0.1667, 0.5288], ["Ga", 0.0, 0.5, 0.4871], ["Ga", 0.1667, 0.8333, 0.4871], ["Ga", 0.0, 0.0, 0.4871], ["Ga", 0.1667, 0.3333, 0.4871], ["Ga", 0.3333, 0.6667, 0.4871], ["Ga", 0.3333, 0.1667, 0.4871], ["Ga", 0.5, 0.5, 0.4871], ["Ga", 0.6667, 0.8333, 0.4871], ["Ga", 0.5, 0.0, 0.4871], ["Ga", 0.6667, 0.3333, 0.4871], ["Ga", 0.8333, 0.6667, 0.4871], ["Ga", 0.8333, 0.1667, 0.4871], ["N", 0.1667, 0.6667, 0.4734], ["N", 0.3333, 1.0, 0.4734], ["N", 0.1667, 0.1667, 0.4734], ["N", 0.3333, 0.5, 0.4734], ["N", 0.5, 0.8333, 0.4734], ["N", 0.5, 0.3333, 0.4734], ["N", 0.6667, 0.6667, 0.4734], ["N", 0.8333, 1.0, 0.4734], ["N", 0.6667, 0.1667, 0.4734], ["N", 0.8333, 0.5, 0.4734], ["N", 0.0, 0.8333, 0.4734], ["N", 1.0, 0.3333, 0.4734], ["Ga", 0.1667, 0.6667, 0.4317], ["Ga", 0.3333, 1.0, 0.4317], ["Ga", 0.1667, 0.1667, 0.4317], ["Ga", 0.3333, 0.5, 0.4317], ["Ga", 0.5, 0.8333, 0.4317], ["Ga", 0.5, 0.3333, 0.4317], ["Ga", 0.6667, 0.6667, 0.4317], ["Ga", 0.8333, 1.0, 0.4317], ["Ga", 0.6667, 0.1667, 0.4317], ["Ga", 0.8333, 0.5, 0.4317], ["Ga", 0.0, 0.8333, 0.4317], ["Ga", 1.0, 0.3333, 0.4317], ["N", 0.0, 0.5, 0.4181], ["N", 0.1667, 0.8333, 0.4181], ["N", 0.0, 0.0, 0.4181], ["N", 0.1667, 0.3333, 0.4181], ["N", 0.3333, 0.6667, 0.4181], ["N", 0.3333, 0.1667, 0.4181], ["N", 0.5, 0.5, 0.4181], ["N", 0.6667, 0.8333, 0.4181], ["N", 0.5, 0.0, 0.4181], ["N", 0.6667, 0.3333, 0.4181], ["N", 0.8333, 0.6667, 0.4181], ["N", 0.8333, 0.1667, 0.4181], ["Ga", 0.0, 0.5, 0.3764], ["Ga", 0.1667, 0.8333, 0.3764], ["Ga", 0.0, 0.0, 0.3764], ["Ga", 0.1667, 0.3333, 0.3764], ["Ga", 0.3333, 0.6667, 0.3764], ["Ga", 0.3333, 0.1667, 0.3764], ["Ga", 0.5, 0.5, 0.3764], ["Ga", 0.6667, 0.8333, 0.3764], ["Ga", 0.5, 0.0, 0.3764], ["Ga", 0.6667, 0.3333, 0.3764], ["Ga", 0.8333, 0.6667, 0.3764], ["Ga", 0.8333, 0.1667, 0.3764], ["N", 0.1667, 0.6667, 0.3628], ["N", 0.3333, 1.0, 0.3628], ["N", 0.1667, 0.1667, 0.3628], ["N", 0.3333, 0.5, 0.3628], ["N", 0.5, 0.8333, 0.3628], ["N", 0.5, 0.3333, 0.3628], ["N", 0.6667, 0.6667, 0.3628], ["N", 0.8333, 1.0, 0.3628], ["N", 0.6667, 0.1667, 0.3628], ["N", 0.8333, 0.5, 0.3628], ["N", 0.0, 0.8333, 0.3628], ["N", 1.0, 0.3333, 0.3628], ["H", 0.3333, 1.0, 0.341], ["H", 0.1667, 0.1667, 0.341], ["H", 0.3333, 0.5, 0.341], ["H", 0.5, 0.8333, 0.341], ["H", 0.6667, 0.6667, 0.341], ["H", 0.6667, 0.1667, 0.341], ["H", 0.8333, 0.5, 0.341], ["H", 0.0, 0.8333, 0.341], ["H", 1.0, 0.3333, 0.341], ["Ga", 0.9997, 0.5032, 0.9997], ["Ga", 0.1686, 0.836, 0.0009], ["Ga", 0.0022, 0.0037, 0.9999], ["Ga", 0.1678, 0.335, 0.0008], ["Ga", 0.3347, 0.6653, 0.9999], ["Ga", 0.3361, 0.1667, 0.0008], ["Ga", 0.5007, 0.5013, 0.9997], ["Ga", 0.6707, 0.8387, 0.0003], ["Ga", 0.5044, 0.003, 0.9997], ["Ga", 0.6696, 0.3343, 0.0001], ["Ga", 0.8374, 0.671, 0.0001], ["Ga", 0.8365, 0.1698, 0.9992], ["N", 0.1691, 0.668, 0.0133], ["N", 0.3372, 0.0012, 0.014], ["N", 0.1695, 0.1689, 0.0139], ["N", 0.3353, 0.5011, 0.0139], ["N", 0.5002, 0.8336, 0.0132], ["N", 0.5025, 0.3358, 0.0134], ["N", 0.6679, 0.6685, 0.0131], ["N", 0.8363, 0.0041, 0.0139], ["N", 0.6697, 0.168, 0.0137], ["N", 0.8341, 0.5028, 0.0138], ["N", 0.0023, 0.837, 0.0141], ["N", 0.0015, 0.3368, 0.0135], ["Ga", 0.167, 0.6666, 0.0551], ["Ga", 0.3341, 0.0002, 0.0554], ["Ga", 0.1669, 0.1668, 0.0553], ["Ga", 0.3338, 0.5002, 0.0554], ["Ga", 0.5, 0.8334, 0.055], ["Ga", 0.5006, 0.3339, 0.0551], ["Ga", 0.6669, 0.6668, 0.055], ["Ga", 0.834, 0.0009, 0.0553], ["Ga", 0.6673, 0.1668, 0.0552], ["Ga", 0.8335, 0.5004, 0.0552], ["Ga", 0.0002, 0.8339, 0.0554], ["Ga", 0.9999, 0.3336, 0.0551], ["N", 0.0, 0.5, 0.069], ["N", 0.1667, 0.8333, 0.069], ["N", 0.0, 0.0, 0.069], ["N", 0.1667, 0.3333, 0.069], ["N", 0.3333, 0.6667, 0.069], ["N", 0.3333, 0.1667, 0.069], ["N", 0.5, 0.5, 0.069], ["N", 0.6667, 0.8333, 0.069], ["N", 0.5, 0.0, 0.069], ["N", 0.6667, 0.3333, 0.069], ["N", 0.8333, 0.6667, 0.069], ["N", 0.8333, 0.1667, 0.069], ["Ga", 0.0, 0.5, 0.1107], ["Ga", 0.1667, 0.8333, 0.1107], ["Ga", 0.0, 0.0, 0.1107], ["Ga", 0.1667, 0.3333, 0.1107], ["Ga", 0.3333, 0.6667, 0.1107], ["Ga", 0.3333, 0.1667, 0.1107], ["Ga", 0.5, 0.5, 0.1107], ["Ga", 0.6667, 0.8333, 0.1107], ["Ga", 0.5, 0.0, 0.1107], ["Ga", 0.6667, 0.3333, 0.1107], ["Ga", 0.8333, 0.6667, 0.1107], ["Ga", 0.8333, 0.1667, 0.1107], ["N", 0.1667, 0.6667, 0.1243], ["N", 0.3333, 1.0, 0.1243], ["N", 0.1667, 0.1667, 0.1243], ["N", 0.3333, 0.5, 0.1243], ["N", 0.5, 0.8333, 0.1243], ["N", 0.5, 0.3333, 0.1243], ["N", 0.6667, 0.6667, 0.1243], ["N", 0.8333, 1.0, 0.1243], ["N", 0.6667, 0.1667, 0.1243], ["N", 0.8333, 0.5, 0.1243], ["N", 0.0, 0.8333, 0.1243], ["N", 1.0, 0.3333, 0.1243], ["Ga", 0.1667, 0.6667, 0.166], ["Ga", 0.3333, 1.0, 0.166], ["Ga", 0.1667, 0.1667, 0.166], ["Ga", 0.3333, 0.5, 0.166], ["Ga", 0.5, 0.8333, 0.166], ["Ga", 0.5, 0.3333, 0.166], ["Ga", 0.6667, 0.6667, 0.166], ["Ga", 0.8333, 1.0, 0.166], ["Ga", 0.6667, 0.1667, 0.166], ["Ga", 0.8333, 0.5, 0.166], ["Ga", 0.0, 0.8333, 0.166], ["Ga", 1.0, 0.3333, 0.166], ["N", 0.0, 0.5, 0.1796], ["N", 0.1667, 0.8333, 0.1796], ["N", 0.0, 0.0, 0.1796], ["N", 0.1667, 0.3333, 0.1796], ["N", 0.3333, 0.6667, 0.1796], ["N", 0.3333, 0.1667, 0.1796], ["N", 0.5, 0.5, 0.1796], ["N", 0.6667, 0.8333, 0.1796], ["N", 0.5, 0.0, 0.1796], ["N", 0.6667, 0.3333, 0.1796], ["N", 0.8333, 0.6667, 0.1796], ["N", 0.8333, 0.1667, 0.1796], ["Ga", 0.0, 0.5, 0.2213], ["Ga", 0.1667, 0.8333, 0.2213], ["Ga", 0.0, 0.0, 0.2213], ["Ga", 0.1667, 0.3333, 0.2213], ["Ga", 0.3333, 0.6667, 0.2213], ["Ga", 0.3333, 0.1667, 0.2213], ["Ga", 0.5, 0.5, 0.2213], ["Ga", 0.6667, 0.8333, 0.2213], ["Ga", 0.5, 0.0, 0.2213], ["Ga", 0.6667, 0.3333, 0.2213], ["Ga", 0.8333, 0.6667, 0.2213], ["Ga", 0.8333, 0.1667, 0.2213], ["N", 0.1667, 0.6667, 0.235], ["N", 0.3333, 1.0, 0.235], ["N", 0.1667, 0.1667, 0.235], ["N", 0.3333, 0.5, 0.235], ["N", 0.5, 0.8333, 0.235], ["N", 0.5, 0.3333, 0.235], ["N", 0.6667, 0.6667, 0.235], ["N", 0.8333, 1.0, 0.235], ["N", 0.6667, 0.1667, 0.235], ["N", 0.8333, 0.5, 0.235], ["N", 0.0, 0.8333, 0.235], ["N", 1.0, 0.3333, 0.235], ["H", 0.3333, 1.0, 0.2567], ["H", 0.1667, 0.1667, 0.2567], ["H", 0.3333, 0.5, 0.2567], ["H", 0.5, 0.8333, 0.2567], ["H", 0.6667, 0.6667, 0.2567], ["H", 0.6667, 0.1667, 0.2567], ["H", 0.8333, 0.5, 0.2567], ["H", 0.0, 0.8333, 0.2567], ["H", 1.0, 0.3333, 0.2567], ["O", 0.312, 0.8626, 0.854], ["Mg", 0.4527, 0.0073, 0.774], ["O", 0.6784, 0.9998, 0.8581], ["O", 0.0262, 0.8574, 0.913], ["Dy", 0.6274, 0.2136, 0.7279], ["Dy", 0.223, 0.4676, 0.7658], ["Mg", 0.0117, 0.5136, 0.8903], ["O", 0.8381, 0.0082, 0.9106], ["Dy", 0.2345, 0.6845, 0.8226], ["O", 0.3516, 0.3671, 0.7553], ["O", 0.1638, 0.3059, 0.6384], ["Mg", 0.684, 0.3206, 0.8867], ["O", 0.011, 0.2024, 0.8566], ["Mg", 0.1541, 0.3646, 0.8797], ["O", 0.8404, 0.6547, 0.6367], ["O", 0.0052, 0.0104, 0.9605], ["Mg", 0.9993, 0.8238, 0.658], ["Dy", 0.2569, 0.1691, 0.727], ["Dy", 0.4818, 0.8119, 0.658], ["Mg", 0.3321, 0.0374, 0.8261], ["O", 0.0519, 0.5237, 0.7963], ["O", 0.8974, 0.6874, 0.7878], ["O", 0.673, 0.33, 0.9608], ["O", 0.179, 0.1854, 0.9141], ["O", 0.0734, 0.984, 0.7472], ["O", 0.3417, 0.4018, 0.8705], ["O", 0.6531, 0.4044, 0.7493], ["O", 0.3347, 0.6516, 0.959], ["Mg", 0.9743, 0.9599, 0.711], ["Dy", 0.174, 0.6586, 0.7084], ["O", 0.2727, 0.1724, 0.8086], ["O", 0.5109, 0.1707, 0.6872], ["O", 0.3127, 0.6293, 0.6376], ["O", 0.6246, 0.696, 0.7497], ["O", 0.1427, 0.4494, 0.7021], ["O", 0.8448, 0.177, 0.9596], ["O", 0.664, 0.4935, 0.6879], ["Dy", 0.4369, 0.4902, 0.8306], ["O", 0.8287, 0.9384, 0.7937], ["O", 0.8358, 0.4799, 0.9095], ["O", 0.8505, 0.8411, 0.6823], ["O", 0.9616, 0.1276, 0.7208], ["Mg", 0.0084, 0.6855, 0.9386], ["O", 0.5196, 0.1504, 0.8023], ["Dy", 0.6716, 0.6637, 0.6623], ["O", 0.5206, 0.3201, 0.9128], ["Mg", 0.1682, 0.0042, 0.942], ["Dy", 0.0114, 0.0077, 0.8861], ["Dy", 0.0959, 0.8304, 0.7686], ["O", 0.1222, 0.51, 0.8566], ["Mg", 0.8394, 0.3363, 0.9395], ["O", 0.8613, 0.2982, 0.749], ["O", 0.9908, 0.9868, 0.6364], ["Mg", 0.7297, 0.9183, 0.828], ["Mg", 0.5043, 0.1685, 0.9406], ["O", 0.8472, 0.6818, 0.9605], ["O", 0.8365, 0.1433, 0.6367], ["O", 0.0282, 0.6827, 0.6814], ["Mg", 0.5228, 0.6862, 0.9421], ["Mg", 0.1494, 0.4908, 0.9439], ["O", 0.6724, 0.6885, 0.9159], ["O", 0.0404, 0.6549, 0.7422], ["O", 0.1557, 0.0301, 0.6877], ["O", 0.4906, 0.4994, 0.9593], ["Dy", 0.5034, 0.0005, 0.8779], ["O", 0.0253, 0.238, 0.7929], ["Mg", 0.6283, 0.2985, 0.8278], ["Dy", 0.8556, 0.1009, 0.7608], ["Mg", 0.9577, 0.2957, 0.7103], ["Dy", 0.35, 0.2142, 0.8831], ["Dy", 0.6769, 0.1529, 0.661], ["O", 0.664, 0.8239, 0.6349], ["O", 0.5117, 0.1948, 0.8606], ["O", 0.1702, 0.8405, 0.9615], ["O", 0.3661, 0.8405, 0.6936], ["O", 0.1814, 0.0223, 0.8588], ["O", 0.3382, 0.1629, 0.9613], ["Mg", 0.8301, 0.1514, 0.8825], ["Dy", 0.2975, 0.4622, 0.6685], ["O", 0.149, 0.6875, 0.9096], ["O", 0.8675, 0.9048, 0.8526], ["O", 0.2771, 0.8745, 0.7952], ["O", 0.8091, 0.3117, 0.6925], ["O", 0.6769, 0.8494, 0.9611], ["Mg", 0.4482, 0.2712, 0.7818], ["Dy", 0.6683, 0.8074, 0.881], ["O", 0.3193, 0.5569, 0.8057], ["O", 0.4921, 0.483, 0.639], ["O", 0.4866, 0.9908, 0.6366], ["O", 0.4053, 0.1229, 0.7479], ["Dy", 0.8439, 0.4995, 0.6693], ["O", 0.6876, 0.1661, 0.9084], ["Mg", 0.8241, 0.9781, 0.6573], ["O", 0.6623, 0.9689, 0.6848], ["Dy", 0.7129, 0.6947, 0.7908], ["O", 0.4961, 0.6517, 0.6902], ["O", 0.3448, 0.0089, 0.9102], ["O", 0.3676, 0.3377, 0.6938], ["Dy", 0.6767, 0.508, 0.9349], ["O", 0.6797, 0.3368, 0.6379], ["O", 0.1714, 0.3393, 0.9611], ["Dy", 0.8769, 0.4955, 0.7657], ["Mg", 0.3259, 0.3187, 0.9448], ["Mg", 0.8406, 0.8453, 0.9414], ["O", 0.9981, 0.5097, 0.9602], ["Mg", 0.1812, 0.8606, 0.8852], ["Dy", 0.0563, 0.0885, 0.8191], ["Mg", 0.1615, 0.1392, 0.6525], ["O", 0.7985, 0.3358, 0.8507], ["O", 0.6005, 0.7117, 0.8345], ["O", 0.6113, 0.0129, 0.7514], ["Dy", 0.9757, 0.3531, 0.827], ["Dy", 0.3357, 0.8291, 0.9365], ["Dy", 0.5395, 0.4964, 0.7253], ["Mg", 0.6838, 0.0141, 0.9386], ["Dy", 0.5308, 0.8118, 0.7256], ["O", 0.5833, 0.4435, 0.8095], ["Dy", 0.3191, 0.989, 0.6682], ["Mg", 0.01, 0.1786, 0.9403], ["O", 0.5135, 0.0084, 0.9599], ["Mg", 0.5014, 0.3249, 0.6628], ["O", 0.0285, 0.3591, 0.9112], ["O", 0.5158, 0.8392, 0.9096], ["O", 0.3433, 0.1686, 0.6386], ["O", 0.1694, 0.8585, 0.6362], ["O", 0.3255, 0.6656, 0.7443]]}, "structure_after_r2scan": {"lattice_angstrom": [[9.567, 5.524, 0.0], [-9.567, 5.524, 0.0], [0.0, 0.0, 46.94]], "sites_fractional": [["Ga", 0.9999, 0.4988, 0.59], ["Ga", 0.1651, 0.8377, 0.5985], ["Ga", 0.996, 0.996, 0.5976], ["Ga", 0.166, 0.3283, 0.5997], ["Ga", 0.3268, 0.6573, 0.5987], ["Ga", 0.3347, 0.1655, 0.5991], ["Ga", 0.4955, 0.495, 0.5998], ["Ga", 0.6649, 0.8311, 0.596], ["Ga", 0.495, 0.9981, 0.5971], ["Ga", 0.665, 0.3317, 0.5987], ["Ga", 0.8328, 0.6661, 0.5977], ["Ga", 0.8326, 0.1613, 0.5985], ["N", 0.1662, 0.6685, 0.5844], ["N", 0.3321, 0.0004, 0.5835], ["N", 0.1661, 0.1635, 0.5846], ["N", 0.33, 0.4945, 0.5844], ["N", 0.4938, 0.8284, 0.5846], ["N", 0.5001, 0.3323, 0.5846], ["N", 0.6632, 0.6614, 0.5844], ["N", 0.8314, 0.9975, 0.5831], ["N", 0.6661, 0.165, 0.5847], ["N", 0.8317, 0.4979, 0.5839], ["N", 0.9969, 0.8305, 0.5835], ["N", 0.0001, 0.3306, 0.5846], ["Ga", 0.1691, 0.6697, 0.542], ["Ga", 0.3333, 0.001, 0.5425], ["Ga", 0.1671, 0.1661, 0.5432], ["Ga", 0.3333, 0.4989, 0.5431], ["Ga", 0.4991, 0.8329, 0.5428], ["Ga", 0.4994, 0.3332, 0.5431], ["Ga", 0.6656, 0.6653, 0.5428], ["Ga", 0.8335, 0.9996, 0.5422], ["Ga", 0.6665, 0.1665, 0.543], ["Ga", 0.8309, 0.4998, 0.5418], ["Ga", 0.9997, 0.8334, 0.5425], ["Ga", 0.0005, 0.3306, 0.5421], ["N", 0.0, 0.5, 0.5288], ["N", 0.1667, 0.8333, 0.5288], ["N", 0.0, 0.0, 0.5288], ["N", 0.1667, 0.3333, 0.5288], ["N", 0.3333, 0.6667, 0.5288], ["N", 0.3333, 0.1667, 0.5288], ["N", 0.5, 0.5, 0.5288], ["N", 0.6667, 0.8333, 0.5288], ["N", 0.5, 0.0, 0.5288], ["N", 0.6667, 0.3333, 0.5288], ["N", 0.8333, 0.6667, 0.5288], ["N", 0.8333, 0.1667, 0.5288], ["Ga", 0.0, 0.5, 0.4871], ["Ga", 0.1667, 0.8333, 0.4871], ["Ga", 0.0, 0.0, 0.4871], ["Ga", 0.1667, 0.3333, 0.4871], ["Ga", 0.3333, 0.6667, 0.4871], ["Ga", 0.3333, 0.1667, 0.4871], ["Ga", 0.5, 0.5, 0.4871], ["Ga", 0.6667, 0.8333, 0.4871], ["Ga", 0.5, 0.0, 0.4871], ["Ga", 0.6667, 0.3333, 0.4871], ["Ga", 0.8333, 0.6667, 0.4871], ["Ga", 0.8333, 0.1667, 0.4871], ["N", 0.1667, 0.6667, 0.4734], ["N", 0.3333, 1.0, 0.4734], ["N", 0.1667, 0.1667, 0.4734], ["N", 0.3333, 0.5, 0.4734], ["N", 0.5, 0.8333, 0.4734], ["N", 0.5, 0.3333, 0.4734], ["N", 0.6667, 0.6667, 0.4734], ["N", 0.8333, 1.0, 0.4734], ["N", 0.6667, 0.1667, 0.4734], ["N", 0.8333, 0.5, 0.4734], ["N", 0.0, 0.8333, 0.4734], ["N", 1.0, 0.3333, 0.4734], ["Ga", 0.1667, 0.6667, 0.4317], ["Ga", 0.3333, 1.0, 0.4317], ["Ga", 0.1667, 0.1667, 0.4317], ["Ga", 0.3333, 0.5, 0.4317], ["Ga", 0.5, 0.8333, 0.4317], ["Ga", 0.5, 0.3333, 0.4317], ["Ga", 0.6667, 0.6667, 0.4317], ["Ga", 0.8333, 1.0, 0.4317], ["Ga", 0.6667, 0.1667, 0.4317], ["Ga", 0.8333, 0.5, 0.4317], ["Ga", 0.0, 0.8333, 0.4317], ["Ga", 1.0, 0.3333, 0.4317], ["N", 0.0, 0.5, 0.4181], ["N", 0.1667, 0.8333, 0.4181], ["N", 0.0, 0.0, 0.4181], ["N", 0.1667, 0.3333, 0.4181], ["N", 0.3333, 0.6667, 0.4181], ["N", 0.3333, 0.1667, 0.4181], ["N", 0.5, 0.5, 0.4181], ["N", 0.6667, 0.8333, 0.4181], ["N", 0.5, 0.0, 0.4181], ["N", 0.6667, 0.3333, 0.4181], ["N", 0.8333, 0.6667, 0.4181], ["N", 0.8333, 0.1667, 0.4181], ["Ga", 0.0, 0.5, 0.3764], ["Ga", 0.1667, 0.8333, 0.3764], ["Ga", 0.0, 0.0, 0.3764], ["Ga", 0.1667, 0.3333, 0.3764], ["Ga", 0.3333, 0.6667, 0.3764], ["Ga", 0.3333, 0.1667, 0.3764], ["Ga", 0.5, 0.5, 0.3764], ["Ga", 0.6667, 0.8333, 0.3764], ["Ga", 0.5, 0.0, 0.3764], ["Ga", 0.6667, 0.3333, 0.3764], ["Ga", 0.8333, 0.6667, 0.3764], ["Ga", 0.8333, 0.1667, 0.3764], ["N", 0.1667, 0.6667, 0.3628], ["N", 0.3333, 1.0, 0.3628], ["N", 0.1667, 0.1667, 0.3628], ["N", 0.3333, 0.5, 0.3628], ["N", 0.5, 0.8333, 0.3628], ["N", 0.5, 0.3333, 0.3628], ["N", 0.6667, 0.6667, 0.3628], ["N", 0.8333, 1.0, 0.3628], ["N", 0.6667, 0.1667, 0.3628], ["N", 0.8333, 0.5, 0.3628], ["N", 0.0, 0.8333, 0.3628], ["N", 1.0, 0.3333, 0.3628], ["H", 0.3333, 1.0, 0.341], ["H", 0.1667, 0.1667, 0.341], ["H", 0.3333, 0.5, 0.341], ["H", 0.5, 0.8333, 0.341], ["H", 0.6667, 0.6667, 0.341], ["H", 0.6667, 0.1667, 0.341], ["H", 0.8333, 0.5, 0.341], ["H", 0.0, 0.8333, 0.341], ["H", 1.0, 0.3333, 0.341], ["Ga", 0.9992, 0.5034, 0.9996], ["Ga", 0.1679, 0.8366, 0.0006], ["Ga", 0.002, 0.0034, 0.9998], ["Ga", 0.1671, 0.3348, 0.0004], ["Ga", 0.334, 0.6652, 0.9998], ["Ga", 0.3354, 0.167, 0.0006], ["Ga", 0.5001, 0.5016, 0.9996], ["Ga", 0.6707, 0.8394, 0.0003], ["Ga", 0.504, 0.0038, 0.9997], ["Ga", 0.6688, 0.3348, 0.0], ["Ga", 0.8371, 0.6716, 0.9998], ["Ga", 0.8363, 0.1704, 0.9991], ["N", 0.1688, 0.6686, 0.0132], ["N", 0.3367, 0.0016, 0.0139], ["N", 0.169, 0.1692, 0.0138], ["N", 0.3345, 0.5011, 0.0138], ["N", 0.4997, 0.8339, 0.0131], ["N", 0.502, 0.3362, 0.0134], ["N", 0.6677, 0.6689, 0.013], ["N", 0.8365, 0.0048, 0.0138], ["N", 0.6696, 0.1688, 0.0137], ["N", 0.834, 0.5035, 0.0136], ["N", 0.0019, 0.837, 0.014], ["N", 0.0016, 0.3373, 0.0134], ["Ga", 0.1669, 0.6667, 0.055], ["Ga", 0.334, 0.0002, 0.0553], ["Ga", 0.1668, 0.1668, 0.0552], ["Ga", 0.3335, 0.5001, 0.0553], ["Ga", 0.4998, 0.8335, 0.0549], ["Ga", 0.5004, 0.3339, 0.0551], ["Ga", 0.6669, 0.6668, 0.0549], ["Ga", 0.834, 0.0011, 0.0552], ["Ga", 0.6673, 0.1669, 0.0551], ["Ga", 0.8335, 0.5005, 0.0551], ["Ga", 0.0001, 0.8339, 0.0553], ["Ga", 0.9999, 0.3337, 0.055], ["N", 0.0, 0.5, 0.069], ["N", 0.1667, 0.8333, 0.069], ["N", 0.0, 0.0, 0.069], ["N", 0.1667, 0.3333, 0.069], ["N", 0.3333, 0.6667, 0.069], ["N", 0.3333, 0.1667, 0.069], ["N", 0.5, 0.5, 0.069], ["N", 0.6667, 0.8333, 0.069], ["N", 0.5, 0.0, 0.069], ["N", 0.6667, 0.3333, 0.069], ["N", 0.8333, 0.6667, 0.069], ["N", 0.8333, 0.1667, 0.069], ["Ga", 0.0, 0.5, 0.1107], ["Ga", 0.1667, 0.8333, 0.1107], ["Ga", 0.0, 0.0, 0.1107], ["Ga", 0.1667, 0.3333, 0.1107], ["Ga", 0.3333, 0.6667, 0.1107], ["Ga", 0.3333, 0.1667, 0.1107], ["Ga", 0.5, 0.5, 0.1107], ["Ga", 0.6667, 0.8333, 0.1107], ["Ga", 0.5, 0.0, 0.1107], ["Ga", 0.6667, 0.3333, 0.1107], ["Ga", 0.8333, 0.6667, 0.1107], ["Ga", 0.8333, 0.1667, 0.1107], ["N", 0.1667, 0.6667, 0.1243], ["N", 0.3333, 1.0, 0.1243], ["N", 0.1667, 0.1667, 0.1243], ["N", 0.3333, 0.5, 0.1243], ["N", 0.5, 0.8333, 0.1243], ["N", 0.5, 0.3333, 0.1243], ["N", 0.6667, 0.6667, 0.1243], ["N", 0.8333, 1.0, 0.1243], ["N", 0.6667, 0.1667, 0.1243], ["N", 0.8333, 0.5, 0.1243], ["N", 0.0, 0.8333, 0.1243], ["N", 1.0, 0.3333, 0.1243], ["Ga", 0.1667, 0.6667, 0.166], ["Ga", 0.3333, 1.0, 0.166], ["Ga", 0.1667, 0.1667, 0.166], ["Ga", 0.3333, 0.5, 0.166], ["Ga", 0.5, 0.8333, 0.166], ["Ga", 0.5, 0.3333, 0.166], ["Ga", 0.6667, 0.6667, 0.166], ["Ga", 0.8333, 1.0, 0.166], ["Ga", 0.6667, 0.1667, 0.166], ["Ga", 0.8333, 0.5, 0.166], ["Ga", 0.0, 0.8333, 0.166], ["Ga", 1.0, 0.3333, 0.166], ["N", 0.0, 0.5, 0.1796], ["N", 0.1667, 0.8333, 0.1796], ["N", 0.0, 0.0, 0.1796], ["N", 0.1667, 0.3333, 0.1796], ["N", 0.3333, 0.6667, 0.1796], ["N", 0.3333, 0.1667, 0.1796], ["N", 0.5, 0.5, 0.1796], ["N", 0.6667, 0.8333, 0.1796], ["N", 0.5, 0.0, 0.1796], ["N", 0.6667, 0.3333, 0.1796], ["N", 0.8333, 0.6667, 0.1796], ["N", 0.8333, 0.1667, 0.1796], ["Ga", 0.0, 0.5, 0.2213], ["Ga", 0.1667, 0.8333, 0.2213], ["Ga", 0.0, 0.0, 0.2213], ["Ga", 0.1667, 0.3333, 0.2213], ["Ga", 0.3333, 0.6667, 0.2213], ["Ga", 0.3333, 0.1667, 0.2213], ["Ga", 0.5, 0.5, 0.2213], ["Ga", 0.6667, 0.8333, 0.2213], ["Ga", 0.5, 0.0, 0.2213], ["Ga", 0.6667, 0.3333, 0.2213], ["Ga", 0.8333, 0.6667, 0.2213], ["Ga", 0.8333, 0.1667, 0.2213], ["N", 0.1667, 0.6667, 0.235], ["N", 0.3333, 1.0, 0.235], ["N", 0.1667, 0.1667, 0.235], ["N", 0.3333, 0.5, 0.235], ["N", 0.5, 0.8333, 0.235], ["N", 0.5, 0.3333, 0.235], ["N", 0.6667, 0.6667, 0.235], ["N", 0.8333, 1.0, 0.235], ["N", 0.6667, 0.1667, 0.235], ["N", 0.8333, 0.5, 0.235], ["N", 0.0, 0.8333, 0.235], ["N", 1.0, 0.3333, 0.235], ["H", 0.3333, 1.0, 0.2567], ["H", 0.1667, 0.1667, 0.2567], ["H", 0.3333, 0.5, 0.2567], ["H", 0.5, 0.8333, 0.2567], ["H", 0.6667, 0.6667, 0.2567], ["H", 0.6667, 0.1667, 0.2567], ["H", 0.8333, 0.5, 0.2567], ["H", 0.0, 0.8333, 0.2567], ["H", 1.0, 0.3333, 0.2567], ["O", 0.3141, 0.87, 0.8542], ["Mg", 0.4482, 0.0206, 0.7743], ["O", 0.6814, 0.0079, 0.8594], ["O", 0.0262, 0.8597, 0.9117], ["Dy", 0.6261, 0.2256, 0.7279], ["Dy", 0.2174, 0.4713, 0.764], ["Mg", 0.0074, 0.5174, 0.8899], ["O", 0.8446, 0.0166, 0.9114], ["Dy", 0.232, 0.6922, 0.822], ["O", 0.3504, 0.3794, 0.7542], ["O", 0.1629, 0.3117, 0.6386], ["Mg", 0.6814, 0.3243, 0.8867], ["O", 0.011, 0.2068, 0.8549], ["Mg", 0.1521, 0.373, 0.8782], ["O", 0.837, 0.6609, 0.6369], ["O", 0.0049, 0.0092, 0.9605], ["Mg", 0.9964, 0.8298, 0.6584], ["Dy", 0.2595, 0.1791, 0.7268], ["Dy", 0.4785, 0.8173, 0.6584], ["Mg", 0.3396, 0.0446, 0.8282], ["O", 0.0377, 0.5433, 0.7986], ["O", 0.8911, 0.7036, 0.7865], ["O", 0.6704, 0.3327, 0.9607], ["O", 0.1779, 0.1826, 0.9137], ["O", 0.0777, 0.998, 0.7481], ["O", 0.342, 0.4143, 0.8706], ["O", 0.643, 0.4124, 0.7497], ["O", 0.3322, 0.6515, 0.9588], ["Mg", 0.9719, 0.9702, 0.712], ["Dy", 0.169, 0.6641, 0.709], ["O", 0.2952, 0.2437, 0.8126], ["O", 0.5065, 0.1767, 0.6873], ["O", 0.3101, 0.6338, 0.6376], ["O", 0.6186, 0.7079, 0.7498], ["O", 0.1418, 0.4555, 0.7038], ["O", 0.844, 0.1785, 0.9597], ["O", 0.6631, 0.5008, 0.6883], ["Dy", 0.4173, 0.4782, 0.8278], ["O", 0.8318, 0.9569, 0.7946], ["O", 0.8335, 0.4829, 0.9097], ["O", 0.8487, 0.8489, 0.6831], ["O", 0.9526, 0.1342, 0.7218], ["Mg", 0.0064, 0.6865, 0.9383], ["O", 0.5122, 0.1649, 0.8024], ["Dy", 0.6698, 0.6706, 0.6626], ["O", 0.5159, 0.3222, 0.9124], ["Mg", 0.1687, 0.0069, 0.9408], ["Dy", 0.0056, 0.0045, 0.8842], ["Dy", 0.0906, 0.8355, 0.7687], ["O", 0.1189, 0.5169, 0.8561], ["Mg", 0.8353, 0.3367, 0.9395], ["O", 0.8543, 0.3105, 0.7498], ["O", 0.988, 0.9918, 0.6365], ["Mg", 0.7323, 0.9289, 0.829], ["Mg", 0.5025, 0.1706, 0.9403], ["O", 0.8457, 0.6834, 0.9602], ["O", 0.8328, 0.1484, 0.6369], ["O", 0.0263, 0.6878, 0.6812], ["Mg", 0.5223, 0.6888, 0.9421], ["Mg", 0.146, 0.4884, 0.9434], ["O", 0.6694, 0.6908, 0.9154], ["O", 0.0318, 0.6593, 0.7422], ["O", 0.1532, 0.0379, 0.6879], ["O", 0.4894, 0.5006, 0.9593], ["Dy", 0.5045, 0.0058, 0.8789], ["O", 0.0265, 0.2571, 0.7914], ["Mg", 0.6245, 0.3121, 0.8282], ["Dy", 0.8471, 0.1115, 0.7615], ["Mg", 0.9536, 0.305, 0.7113], ["Dy", 0.3461, 0.2237, 0.8818], ["Dy", 0.6734, 0.1585, 0.6615], ["O", 0.6616, 0.8304, 0.6352], ["O", 0.5074, 0.1959, 0.8603], ["O", 0.1682, 0.8415, 0.9613], ["O", 0.3612, 0.8451, 0.6938], ["O", 0.1807, 0.0325, 0.8559], ["O", 0.3369, 0.1643, 0.9612], ["Mg", 0.8328, 0.1568, 0.8842], ["Dy", 0.2942, 0.4691, 0.6689], ["O", 0.1477, 0.6888, 0.9094], ["O", 0.8491, 0.8876, 0.8542], ["O", 0.2729, 0.8888, 0.7961], ["O", 0.8057, 0.3184, 0.6927], ["O", 0.6761, 0.8505, 0.9611], ["Mg", 0.4596, 0.2962, 0.7808], ["Dy", 0.6525, 0.7972, 0.8792], ["O", 0.3024, 0.5553, 0.8046], ["O", 0.4903, 0.4898, 0.6391], ["O", 0.4836, 0.9959, 0.6368], ["O", 0.4051, 0.1359, 0.748], ["Dy", 0.8402, 0.505, 0.6691], ["O", 0.6864, 0.1719, 0.909], ["Mg", 0.8217, 0.9845, 0.6577], ["O", 0.6571, 0.9746, 0.6852], ["Dy", 0.7043, 0.7062, 0.7917], ["O", 0.4933, 0.6584, 0.6904], ["O", 0.3418, 0.01, 0.9103], ["O", 0.3664, 0.347, 0.6935], ["Dy", 0.6742, 0.5109, 0.9347], ["O", 0.6784, 0.3419, 0.6378], ["O", 0.1688, 0.3378, 0.9606], ["Dy", 0.8669, 0.5072, 0.767], ["Mg", 0.3249, 0.3192, 0.9442], ["Mg", 0.8395, 0.8482, 0.9405], ["O", 0.9968, 0.5092, 0.9601], ["Mg", 0.1818, 0.8633, 0.8853], ["Dy", 0.0706, 0.1181, 0.8172], ["Mg", 0.1591, 0.1444, 0.6524], ["O", 0.7949, 0.3471, 0.8504], ["O", 0.5843, 0.7183, 0.8325], ["O", 0.6066, 0.0252, 0.7517], ["Dy", 0.9712, 0.3657, 0.8265], ["Dy", 0.3339, 0.83, 0.9366], ["Dy", 0.5368, 0.51, 0.725], ["Mg", 0.6828, 0.0146, 0.9386], ["Dy", 0.5264, 0.8232, 0.7259], ["O", 0.5933, 0.4645, 0.809], ["Dy", 0.3158, 0.9941, 0.6685], ["Mg", 0.0069, 0.1738, 0.9398], ["O", 0.5118, 0.0097, 0.9599], ["Mg", 0.4982, 0.3312, 0.6629], ["O", 0.0229, 0.3585, 0.9099], ["O", 0.5152, 0.8444, 0.9099], ["O", 0.3407, 0.173, 0.6385], ["O", 0.1664, 0.8641, 0.6362], ["O", 0.3205, 0.678, 0.7449]]}, "definitions": "The barrier for holes is the channel's valence edge less the insulator's, and that for electrons is the insulator's conduction edge less the channel's. By our own rule, the glass's valence edge passes over one filled level for every 20 anions, which in oxides usually puts it 0.2 to 0.7 eV under the highest, and with nitrogen can put it further. Its conduction edge passes over up to as many empty levels that are spread over fewer than ten atoms.", "run_times": ["r²SCAN and HSE06 on the channel's crystal in our DFT code (4 atoms): 11 s on 16 vCPUs (Intel Xeon).", "melt, quench and vibrations of the glass with PET-MAD, 6 runs (108 atoms): 1,722 to 2,283 s each on 4 vCPUs (AMD EPYC).", "r²SCAN relaxation of the glass in our DFT code, 6 runs (108 atoms): 106 to 347 s each on 16 vCPUs (AMD EPYC, Intel Xeon).", "levels of the glass in our DFT code, once with HSE06 and twice with dielectric-dependent PBE0, 6 runs (108 atoms): 247 to 714 s each on 16 vCPUs (AMD EPYC, Intel Xeon).", "melt and quench of the insulator on the channel with PET-MAD, 10 runs (294 atoms): 1,310 to 3,561 s each on 16 vCPUs (AMD EPYC).", "r²SCAN relaxation of the stack in our DFT code, 10 runs (384 atoms): 302 to 1,383 s each on 16 vCPUs (AMD EPYC, Intel Xeon)."]}